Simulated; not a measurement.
{"formula": "Ca2Pt2Ga", "space_group": "Immm", "property": "optical response and colour of a metal", "method": {"name": "r²SCAN", "program": "dft", "known_error": "In our tests on 21 metals, its reflectance near 633 nm missed the measured one by 4 percentage points in the median, but by 19 to 28 in copper, TiN and AuAl₂, and in an earlier test by 38 in VN."}, "notes": ["The spectrum is that of independent particles, without local fields or spin–orbit coupling. The free electrons' damping isn't calculated, but taken as 0.1 eV. The transitions between bands are smeared by 0.1 eV, and their lifetimes, which would smooth peaks and dips, are left out.", "A reflectance is a flat surface's at normal incidence, and the colour is that of its mirror reflection in daylight. They and ε are means over polarisations. The film is free-standing and has that mean ε, and the sunlight is AM1.5G. The sphere is far smaller than the wavelength, and a value for a range is a mean over photon energy.", "The lowest plasmon is taken as the first energy at which ε₁ rises through zero with an ε₂ under 2, or under 5 if that zero is sharp. The strongest peak of energy loss can lie far higher. Over 8 eV ε₁ often grazes zero, so the plasmon can be many eV wide, and another zero could have counted. Its energy hasn't been tested against measurement."], "structure": {"cell": {"a": 4.192, "b": 5.671, "c": 8.882}, "sites": [["Ca", "4i", 0, 0, 0.3046], ["Pt", "4g", 0, 0.2547, 0], ["Ga", "2b", 0, 0.5, 0.5]], "relaxed_in": "r²SCAN", "starting_structure": "a calculated one from the Alexandria database"}, "values": {"unscreened_plasma_energy_of_free_electrons_eV": 4.5, "least_unscreened_plasma_energy_over_polarisations_eV": 2.87, "polarisation_of_plasmon_and_onset": "along a", "lowest_plasmon_eV": 11.86, "interband_onset_eV": null, "reflectance_percent": {"450 nm": 42, "550 nm": 51, "633 nm": 49, "650 nm": 49}, "permittivity_at_633_nm": {"ε1": -0.4, "ε2": 7.3}, "interband_ε2": {"0.5 eV": 71, "0.75 eV": 42, "1 eV": 18, "1.25 eV": 13, "1.5 eV": 10, "2 eV": 7.5, "3 eV": 8.6, "5 eV": 5.5}, "plasmonic_quality_−ε1/ε2_at_633_nm": 0.05, "colour_CIELAB": {"L*": 76, "a*": -5, "b*": 8, "C*": 10}, "sunlight_absorbed_by_an_opaque_piece_percent": 42, "daylight_through_a_10_nm_film_percent": 43, "width_of_hyperbolic_range_eV": 0.0, "absorption_of_a_small_sphere_in_water_um2_per_um3": {"400 to 700 nm": 24, "700 to 1350 nm": 9.0}, "mean_interband_ε2_from_800_to_2500_nm": 27}, "ground_state": {"method": "r²SCAN", "program": "dft", "energy_above_hull_meV_per_atom": 25, "magnetic_order": "none"}, "notes_on_the_results": {"notes": ["The free electrons' plasma energy is 4.50 eV (6.5 along a, 3.2 along b and 2.9 along c). The plasmon is given for light polarised along a, where the crystal conducts best. That polarisation's ε₁ first rises through zero at 3.57 eV, but with an ε₂ of 5.2 that is too damped to count as a plasmon. The lowest zero that is sharp, or has little loss, is the plasmon at 11.86 eV.", "Up to 8 eV, the mean ε₂ of the transitions between bands has local peaks of 9.9 at 2.3 eV and 7.7 at 4.5 eV. For light polarised along a, the ε₂ of the transitions between bands is already over 1 at 0.3 eV, the lowest energy that is looked at, so no onset is given. A clear window, in which it stays under 1 just above the plasmon, is looked for only where the plasmon lies under 5 eV.", "At 633 nm, by axis, ε is −15 + 5.3i along a, 11 + 12i along b and 1.9 + 4.4i along c. Depending on the polarisation, it reflects 85% along a, 41% along b and 23% along c, a contrast of 62 points.", "Between 0.5 and 5 eV, a small sphere of it in water absorbs with its most prominent peak at 2.72 eV, where its cross-section for each volume is 38 μm² per μm³ and ε is −3.8 + 3.7i for the polarisation that absorbs most. By 5 eV that cross-section has risen further, to 79. The sphere's plasmon needs ε₁ near −3.5 and a small ε₂.", "From 1.27 eV to 5.08 eV, ε₁ is negative for one polarisation and positive for another, and that is the widest of several such stretches. But to count as hyperbolic it has to be larger in size than ε₂ in both, and no such range is 0.05 eV wide. Within that stretch it comes nearest at 1.92 eV, where ε is −15 + 5.5i along a, 11 + 11i along b and 1.5 + 4.4i along c.", "The remaining notes are on the crystal's structure and ground state.", "The crystal lies 25 meV per atom above another structure of this formula, one from the Materials Project in space group C2/c."]}, "run_times": {"this_property": ["r²SCAN single point with independent-particle optics (5 atoms, 576 k-points, 288-point k-mesh for the optics, 87 bands, k·p interpolation between the k-points): 57 s on 4 vCPUs (Intel Xeon)."]}}